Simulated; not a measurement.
{"formula": "NdSbO4", "space_group": "P2_1/c", "property": "effective masses", "method": {"name": "r²SCAN without spin–orbit coupling or phonons, as the bare bands' conductivity masses, averaged over each edge's carriers at 300 K", "program": "Our DFT code and BoltzTraP2 26.3.1"}, "notes": ["A carrier's mass is the harmonic mean over directions.", "The distance to the next band is the least at one k-point, among the states within 0.1 eV of the edge.", "Real 4f levels, which are left out, can lie within the gap, and then take the place of a band edge.", "Coordinates of k are in the reciprocal axes of the conventional cell.", "The remaining notes are on the crystal's structure and ground state.", "Nd is calculated as trivalent, with its 4f electrons held in the core, so their moment and levels are left out. Its PAW file is pslibrary's, regenerated with an added f projector that was set by agreement with VASP.", "The gap in r²SCAN is usually too narrow, but the 4f levels that are left out, above all Pr's and Tb's, can really lie inside a wide gap, and make the real one narrower still.", "The ground state's values with spin–orbit coupling are our DFT code's without it, plus the changes that VASP finds in r²SCAN, since our DFT code can't add it with our PAW files that hold 4f electrons in the core."], "caution": "Some of these results are doubtful; see the notes after them.", "values": {"electron_mass_mₑ": 0.57, "electron_masses_by_direction_mₑ": {"along b": 0.48, "at 6° from the normal to the ab plane": 0.55, "at 6° from a": 0.73}, "electron_density_of_states_mass_mₑ": 0.55, "effective_density_of_conduction_states_at_300_K_per_cm3": 1e+19, "conduction_bottom_at": "Γ", "distance_to_the_next_conduction_band_eV": 1.64, "hole_mass_mₑ": 5.9, "hole_masses_by_direction_mₑ": {"at 17° from the normal to the ab plane": 4.8, "along b": 4.9, "at 17° from a": 10}, "hole_density_of_states_mass_mₑ": 8.4, "effective_density_of_valence_states_at_300_K_per_cm3": 6.2e+20, "valence_top_at": "near k = (0.23, 0, −0.29)", "distance_to_the_next_valence_band_eV": 0.0}, "structure": {"cell": {"a": 7.678, "b": 5.52, "c": 7.675, "beta": 100.36}, "sites": [["Nd", "4e", 0.1508, 0.2258, 0.3994], ["Sb", "4e", 0.3365, 0.7317, 0.1987], ["O", "4e", 0.1203, 0.5237, 0.1735], ["O", "4e", 0.1729, 0.5032, 0.6298], ["O", "4e", 0.3325, 0.6417, 0.9452], ["O", "4e", 0.4398, 0.0886, 0.7968]], "relaxed_in": "r²SCAN", "starting_structure": "a calculated one from the Materials Project"}, "ground_state": {"method": "r²SCAN", "program": "our DFT code", "energy_above_hull_meV_per_atom": 0, "magnetic_order_without_4f_moments": "none"}, "notes_on_the_results": {"notes": ["The remaining notes are on the crystal's structure and ground state.", "Learned potentials relaxed some other structures of this formula and put them higher, and DFT didn't calculate them, so one may still be lower."], "on_the_method": {"known_error": "We have no test on bands as narrow as its holes', whose masses depend strongly on the functional, and whose real carriers often hop as small polarons."}}, "run_times": {"this_property": ["Our DFT code, r²SCAN single point with band energies, 5 runs (24 atoms, 32 k-points): from 12 s (bands at 55 k-points) to 33 s (bands at 320 k-points) on 16 vCPUs (AMD EPYC), summing to 1.9 min.", "Our DFT code, r²SCAN single point with band energies (24 atoms, 32 k-points, bands at 1 k-point): 14 s on 4 vCPUs (AMD EPYC).", "BoltzTraP2, band interpolation and Boltzmann transport (24 atoms, 10 bands, 569 irreducible k-points): 8 s on 4 vCPUs (AMD EPYC).", "Together these used 32 vCPU-minutes."]}}